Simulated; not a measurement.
{"formula": "Nd2Zr2O7", "space_group": "Fd-3m", "property": "formation and cohesive energy", "units": {"formation energy": "eV per atom"}, "notes": ["The measured volume is a single paper's, mostly at room temperature, and other papers' can differ from it by 1 or 2%.", "These energies are for 0 K, without zero-point motion, and without spin–orbit coupling unless their method names it.", "The starting structure is a measured one from the Crystallography Open Database, with 22 atoms in the primitive cell.", "Our PAW files hold the 4f electrons of Nd in the core, as those of a trivalent ion, so its 4f moments and levels are left out unless a method treats that shell by name.", "A method without structure_from relaxed the crystal itself. Its time sums all of its runs on this crystal, with any search of magnetic orders. A method with structure_from starts from that ground state, whose runs its time leaves out, and so does one with relaxed_again_from, which then relaxes the crystal by its own method. Runs on elements and free atoms, which many crystals share, are mostly left out too. Machines differ, so like runs' times can differ severalfold. K-points are counted before symmetry."], "calculated": {"the local density approximation": [{"method": "LDA", "program": "our DFT code", "notes": ["Its PAW files were made for PBE, and in tests two programs' LDA formation energies typically differed by 0.01 eV per atom, and by 0.02 in oxides."], "values": {"formation energy": -3.778}, "volume_above_measured_percent": -3.5, "vCPU_hours": 0.082, "longest_run": "Our DFT code, LDA relaxation (22 atoms, 3×3×3 k-mesh, 5 steps): 34 s on 4 vCPUs (AMD EPYC)"}], "GGAs": [{"method": "BLYP", "program": "our DFT code", "values": {"formation energy": -3.593}, "volume_above_measured_percent": 5.4, "vCPU_hours": 0.098, "longest_run": "Our DFT code, BLYP relaxation (22 atoms, 3×3×3 k-mesh, 6 steps): 45 s on 4 vCPUs (AMD EPYC)"}, {"method": "PBE", "program": "our DFT code", "values": {"formation energy": -3.423}, "volume_above_measured_percent": 2.3, "vCPU_hours": 0.092, "longest_run": "Our DFT code, PBE relaxation (22 atoms, 3×3×3 k-mesh, 5 steps): 40 s on 4 vCPUs (AMD EPYC)"}, {"method": "PBEsol", "program": "our DFT code", "values": {"formation energy": -3.502}, "volume_above_measured_percent": -1.1, "vCPU_hours": 0.071, "longest_run": "Our DFT code, PBEsol relaxation (22 atoms, 3×3×3 k-mesh, 4 steps): 22 s on 4 vCPUs (AMD EPYC)"}, {"method": "revPBE", "program": "our DFT code", "values": {"formation energy": -3.265}, "volume_above_measured_percent": 4.0, "vCPU_hours": 0.089, "longest_run": "Our DFT code, revPBE relaxation (22 atoms, 3×3×3 k-mesh, 5 steps): 32 s on 4 vCPUs (AMD EPYC)"}, {"method": "RPBE", "program": "our DFT code", "values": {"formation energy": -3.252}, "volume_above_measured_percent": 4.6, "vCPU_hours": 0.084, "longest_run": "Our DFT code, RPBE relaxation (22 atoms, 3×3×3 k-mesh, 5 steps): 32 s on 4 vCPUs (AMD EPYC)"}], "GGAs with dispersion forces": [{"method": "BEEF-vdW", "program": "VASP 6.6.1", "values": {"formation energy": -3.476}, "volume_above_measured_percent": 3.2}, {"method": "optB86b-vdW", "program": "VASP 6.6.1", "values": {"formation energy": -3.645}, "volume_above_measured_percent": 0.4}, {"method": "optB88-vdW", "program": "VASP 6.6.1", "values": {"formation energy": -3.745}, "volume_above_measured_percent": 1.5}, {"method": "PBE+D3", "program": "our DFT code", "values": {"formation energy": -3.491}, "volume_above_measured_percent": 0.5, "vCPU_hours": 0.097, "longest_run": "Our DFT code, PBE+D3 relaxation (22 atoms, 3×3×3 k-mesh, 5 steps): 43 s on 4 vCPUs (AMD EPYC)"}, {"method": "rev-vdW-DF2", "program": "VASP 6.6.1", "values": {"formation energy": -3.635}, "volume_above_measured_percent": 0.6}, {"method": "revPBE+D3", "program": "our DFT code", "values": {"formation energy": -3.4}, "volume_above_measured_percent": 0.7, "vCPU_hours": 0.097, "longest_run": "Our DFT code, revPBE+D3 relaxation (22 atoms, 3×3×3 k-mesh, 5 steps): 43 s on 4 vCPUs (AMD EPYC)"}, {"method": "rVV10", "program": "VASP 6.6.1", "values": {"formation energy": -3.669}, "volume_above_measured_percent": 3.4}, {"method": "vdW-DF-cx", "program": "VASP 6.6.1", "values": {"formation energy": -3.579}, "volume_above_measured_percent": -0.5}, {"method": "vdW-DF2", "program": "VASP 6.6.1", "values": {"formation energy": -3.826}, "volume_above_measured_percent": 7.2}, {"method": "vdW-DF3-opt2", "program": "VASP 6.6.1", "values": {"formation energy": -3.672}, "volume_above_measured_percent": 0.3}], "meta-GGAs": [{"method": "LAK", "program": "VASP 6.6.1", "values": {"formation energy": -3.779}, "volume_above_measured_percent": 3.3}, {"method": "MS2", "program": "VASP 6.6.1", "values": {"formation energy": -3.54}, "volume_above_measured_percent": -0.4}, {"method": "revTPSS", "program": "VASP 6.6.1", "notes": ["In our tests this functional took one or more elements, which it isn't run on, to energies that seem too low by over 0.1 eV per atom. A compound could do the same."], "values": {"formation energy": -3.469}, "volume_above_measured_percent": 0.7}, {"method": "r²SCAN", "program": "our DFT code", "values": {"formation energy": -3.748}, "volume_above_measured_percent": 0.7, "vCPU_hours": 0.057, "longest_run": "Our DFT code, r²SCAN single point (22 atoms, 3×3×3 k-mesh, spin-polarised): 13 s on 4 vCPUs (Intel Xeon)", "notes_on_the_results": {"notes": ["Its formation energy is from double hcp Nd (space group P6_3/mmc), ω-Zr (space group P6/mmm, lower in r²SCAN than its usual form) and O₂ molecules."]}}, {"method": "r²SCAN", "program": "VASP 6.6.1", "values": {"formation energy": -3.764}, "volume_above_measured_percent": 0.6, "notes_on_the_results": {"notes": ["Its formation energy is from double hcp Nd (space group P6_3/mmc), ω-Zr (space group P6/mmm, lower in r²SCAN than its usual form) and O₂ molecules."]}}, {"method": "r²SCAN+D3", "program": "our DFT code", "values": {"formation energy": -3.782}, "volume_above_measured_percent": 0.0, "vCPU_hours": 0.098, "longest_run": "Our DFT code, r²SCAN+D3 relaxation (22 atoms, 3×3×3 k-mesh, 5 steps): 29 s on 4 vCPUs (AMD EPYC)"}, {"method": "r²SCAN+D4", "program": "our DFT code", "values": {"formation energy": -3.8}, "volume_above_measured_percent": 0.2, "vCPU_hours": 0.099, "longest_run": "Our DFT code, r²SCAN+D4 relaxation (22 atoms, 3×3×3 k-mesh, 5 steps): 31 s on 4 vCPUs (AMD EPYC)"}, {"method": "r²SCAN+rVV10", "program": "our DFT code", "values": {"formation energy": -3.803}, "volume_above_measured_percent": -0.1, "vCPU_hours": 0.091, "longest_run": "Our DFT code, r²SCAN+rVV10 relaxation (22 atoms, 3×3×3 k-mesh, 5 steps): 17 s on 4 vCPUs (AMD EPYC)", "notes_on_the_results": {"notes": ["Its formation energy is from double hcp Nd (space group P6_3/mmc), ω-Zr (space group P6/mmm, lower in r²SCAN+rVV10 than its usual form) and O₂ molecules."]}}, {"method": "SCAN", "program": "VASP 6.6.1", "values": {"formation energy": -3.79}, "volume_above_measured_percent": 0.2}], "hybrid functionals": [{"method": "B3LYP", "program": "our DFT code", "values": {"formation energy": -3.792}, "volume_above_measured_percent": 2.8, "vCPU_hours": 0.32, "longest_run": "Our DFT code, B3LYP relaxation (22 atoms, 2×2×2 k-mesh, 4 steps): 41 s on 16 vCPUs (AMD EPYC)"}, {"method": "HSE06", "program": "our DFT code", "values": {"formation energy": -3.599}, "volume_above_measured_percent": 0.0, "vCPU_hours": 0.47, "longest_run": "Our DFT code, HSE06 relaxation (22 atoms, 2×2×2 k-mesh, 4 steps): 63 s on 16 vCPUs (Intel Xeon)"}, {"method": "HSE06+D3", "program": "our DFT code", "values": {"formation energy": -3.655}, "volume_above_measured_percent": -2.1, "vCPU_hours": 0.5, "longest_run": "Our DFT code, HSE06+D3 relaxation (22 atoms, 2×2×2 k-mesh, 4 steps): 73 s on 16 vCPUs (Intel Xeon)"}, {"method": "HSEsol", "program": "our DFT code", "values": {"formation energy": -3.679}, "volume_above_measured_percent": -2.2, "vCPU_hours": 0.5, "longest_run": "Our DFT code, HSEsol relaxation (22 atoms, 2×2×2 k-mesh, 5 steps): 75 s on 16 vCPUs (Intel Xeon)"}, {"method": "PBE0", "program": "our DFT code", "values": {"formation energy": -3.625}, "volume_above_measured_percent": 0.1, "vCPU_hours": 0.62, "longest_run": "Our DFT code, PBE0 relaxation (22 atoms, 2×2×2 k-mesh, 4 steps): 77 s on 16 vCPUs (Intel Xeon)"}, {"method": "r²SCAN0", "program": "our DFT code", "values": {"formation energy": -3.843}, "volume_above_measured_percent": -0.5, "vCPU_hours": 0.37, "longest_run": "Our DFT code, r²SCAN0 relaxation (22 atoms, 2×2×2 k-mesh, 4 steps): 42 s on 16 vCPUs (AMD EPYC)"}, {"method": "r²SCANh", "program": "our DFT code", "values": {"formation energy": -3.787}, "volume_above_measured_percent": 0.2, "vCPU_hours": 0.49, "longest_run": "Our DFT code, r²SCANh relaxation (22 atoms, 2×2×2 k-mesh, 4 steps): 74 s on 16 vCPUs (Intel Xeon)"}]}, "without_a_value": [{"methods": ["AM05 in VASP"], "why": "It gave no result. The electrons did not reach self-consistency."}, {"methods": ["OFR2 in VASP"], "why": "Our set-up doesn't run it."}, {"methods": ["r²SCAN-L in VASP"], "why": "Our set-up doesn't run it."}]}